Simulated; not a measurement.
{"formula": "TmSb", "space_group": "Fm-3m", "property": "Seebeck coefficient against doping and temperature", "of": {"carriers": "holes"}, "method": {"name": "Boltzmann equation at a constant relaxation time, on r²SCAN's bands with spin–orbit coupling and without rVV10", "program": "VASP 6.6.1 and BoltzTraP2 26.3.1", "known_error": "In our tests on six undoped semimetals at 300 K, it had the wrong sign in four, and missed the measured coefficients by 9 to 177 μV/K. In later tests with our DFT code on ScAs and WSi₂, whose bands overlap by over 1 eV, it had the right signs, and missed their small coefficients by up to 7 μV/K. Our only test on a doped crystal whose bands overlap by over 0.1 eV in r²SCAN was Cu₃SbSe₄, which is really a semiconductor, and there it missed measured coefficients by up to 340 μV/K."}, "notes": ["The bands are VASP's, with its own PAW files, since our DFT code can't give spin–orbit coupling with the PAW files that we made to hold 4f in the core. So their gap without the coupling can differ from the ground state's.", "Each mass is that of one parabolic band with as many holes and the same conductivity or Seebeck coefficient. Those are of the holes alone, and count the undoped crystal's own among them.", "While one sign of carrier conducts, the coefficient depends on how the relaxation time changes with energy, and not on its length. The second set of values has scattering in proportion to the density of states, which in doped crystals missed measurements by more, nearly always falling short, and sometimes had the wrong sign. Among undoped semimetals it had the measured sign in CoSi, NbP, NbAs, TaAs and ScAs, but on r²SCAN's bands not in Fe₂VAl.", "Doping only moves the Fermi level in the static crystal's bands, which is crude at 10²¹ per cm³. Phonon drag and polarons are left out, and whether the crystal can be so doped or so heated isn't calculated.", "The remaining notes are on the crystal's structure and ground state.", "Tm is calculated as trivalent, with its 4f electrons held in the core, so their moment and levels are left out. Its PAW file is pslibrary's, regenerated with an added f projector that was set by agreement with VASP.", "The ground state's values with spin–orbit coupling are our DFT code's without it, plus the changes that VASP finds in r²SCAN, since our DFT code can't add it with our PAW files that hold 4f electrons in the core."], "caution": "Some of these results are doubtful; see the notes after them.", "structure": {"cell": {"a": 6.083}, "sites": [["Tm", "4a", 0, 0, 0], ["Sb", "4b", 0.5, 0.5, 0.5]], "relaxed_in": "r²SCAN+rVV10", "starting_structure": "a measured one from the Crystallography Open Database"}, "values": {"net_doping_per_cm3": [1e+18, 1e+19, 1e+20, 1e+21], "seebeck_coefficient_microvolt_per_K": {"300 K": [-7, -7, -6, 2], "600 K": [-13, -13, -12, 4], "900 K": [-18, -18, -17, 7]}, "seebeck_coefficient_with_scattering_by_density_of_states_microvolt_per_K": {"300 K": [-4, -4, -3, -1], "600 K": [-6, -6, -6, -2], "900 K": [-8, -8, -8, -3]}, "conductivity_over_relaxation_time_1e18_per_ohm_m_s": {"300 K": [120, 120, 110, 100], "600 K": [120, 120, 110, 110], "900 K": [120, 120, 120, 110]}, "undoped_seebeck_coefficient_microvolt_per_K": {"300 K": -7, "600 K": -13, "900 K": -18}, "undoped_seebeck_coefficient_with_scattering_by_density_of_states_microvolt_per_K": {"300 K": -4, "600 K": -6, "900 K": -8}, "undoped_conductivity_over_relaxation_time_1e18_per_ohm_m_s": {"300 K": 120, "600 K": 120, "900 K": 120}, "undoped_carriers_of_each_sign_per_cm3": {"300 K": 5.1e+20, "600 K": 5.2e+20, "900 K": 5.5e+20}, "fermi_level_below_the_valence_band_top_eV": {"300 K": [0.91, 0.92, 0.94, 1.18], "600 K": [0.92, 0.92, 0.94, 1.18], "900 K": [0.92, 0.92, 0.94, 1.17]}, "conductivity_mass_in_electron_masses": {"300 K": [0.27, 0.28, 0.28, 0.35], "600 K": [0.28, 0.28, 0.29, 0.35], "900 K": [0.29, 0.29, 0.29, 0.36]}, "seebeck_mass_in_electron_masses": {"300 K": [0.32, 0.32, 0.34, 0.48], "600 K": [0.33, 0.33, 0.34, 0.48], "900 K": [0.34, 0.34, 0.35, 0.49]}, "highest_power_factor_over_relaxation_time_1e10_W_per_m_K2_s": {"300 K": 0.028, "600 K": 0.18, "900 K": 0.55}, "doping_at_that_power_factor_per_cm3": {"300 K": 1e+21, "600 K": 1e+21, "900 K": 1e+21}, "seebeck_coefficient_at_that_power_factor_microvolt_per_K": {"300 K": 2, "600 K": 4, "900 K": 7}, "overlap_of_these_bands_eV": 1.34}, "ground_state": {"method": "r²SCAN+rVV10", "program": "our DFT code", "energy_above_hull_meV_per_atom": 0, "magnetic_order_without_4f_moments": "none"}, "notes_on_the_results": {"notes": ["The undoped crystal's own electrons and holes change the coefficient by 10 μV/K or more up to 10²¹ per cm³ at 300 K, up to 10²¹ at 600 K and up to 10²¹ at 900 K, and the second set's often at heavier doping and lower temperature too. Those values, of which some even have their sign reversed, hang on the overlap, and on giving electrons and holes the same relaxation time. r²SCAN can close a real gap. In our DFT code and without spin–orbit coupling, HSE06 gives these bands no gap.", "The bands have an overlap of 1.34 eV, against an overlap of 1.04 eV without spin–orbit coupling. A narrow gap or an overlap can change much with the method, and these results with it. The 4f electrons of Tm are held in the core. That leaves out their moments, which would scatter the carriers, and their levels, which may lie in the gap and trap them.", "Within 0.3 eV of their top, the valence bands have maxima at Γ (one valley, shared by 2 bands).", "BoltzTraP2 interpolated the bands from 589 k-points that symmetry leaves distinct, and misses further points in and around the overlap by about 1 meV.", "If the real crystal has a gap, even HSE06 may leave it too narrow or closed, since the structure was relaxed without one, which can move the bonds that set it.", "The undoped values hang on the overlap, and the coefficient above all on the assumption that electrons and holes have the same relaxation time.", "The highest power factor is sought among the dopings of 10¹⁷ to 10²¹ per cm³ that give the coefficient the carriers' own sign, and leave the Fermi level within 0.5 eV of the overlap. At 300, 600 and 900 K it is still rising at one of those limits. At 300, 600 and 900 K its coefficient is under 100 μV/K in size, so the carriers' own conduction of heat would leave a poor thermoelectric."]}, "run_times": {"this_property": ["VASP, r²SCAN single point, 2 runs (2 atoms): 17 s (5×5×5 k-mesh, light settings) and 52 s (2,000 k-points) on 4 vCPUs (AMD EPYC).", "VASP, r²SCAN single point with band energies (2 atoms, 9×9×9 k-mesh, bands at 72 k-points): 44 s on 4 vCPUs (AMD EPYC).", "VASP, r²SCAN+SOC single point with band energies, 4 runs (2 atoms, 1,024 k-points): from 5.2 min (bands at 35 k-points) to 22 min (bands at 242 k-points) on 4 vCPUs (AMD EPYC), summing to 53 min.", "BoltzTraP2, band interpolation and Boltzmann transport (2 atoms, 8 bands, 589 irreducible k-points): 41 s on 4 vCPUs (AMD EPYC).", "BoltzTraP2, band interpolation and search for valleys (2 atoms, 8 bands, 589 irreducible k-points): 38 s on 4 vCPUs (AMD EPYC).", "Together these used 3.7 vCPU-hours."]}}